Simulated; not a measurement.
{"formula": "LuBiO3", "space_group": "Pnma", "property": "point defect", "of": {"defect": "Sn on Bi's site"}, "method": {"name": "r²SCAN supercell at one k-point, searched from several starting structures in PBEsol, relaxed in VASP, given its energies by single points in our DFT code, corrected for its size, and set against HSE06's band edges", "program": "VASP 6.6.1 for the supercells' structures, with our DFT code for their energies, our DFT code for the band edges and the permittivity, and pydefect 0.10.1 for the correction", "known_error": "Twenty donors' levels were 0.15 eV from measured ones on average, but the seven deeper than 0.1 eV were 0.4 off and the worst 1.4; formation energies were 0.5 eV off for Schottky and Frenkel pairs, nearly all in halides, and a like calculation of neutral oxygen vacancies was 0.8 eV off. All those tests but the oxygen vacancies' had VASP's energies for the supercells, and not our DFT code's. The cells weren't relaxed again in our DFT code, which would usually change the energies only slightly. A capture's relaxation and emission peak are more sensitive to that."}, "notes": ["Charges from +1 to −1 were calculated, in a supercell of 80 atoms whose images lie 11.4 Å apart. There, at one mean-value k-point, away from Γ, VASP relaxed nine defect structures with PBEsol, and then, with r²SCAN, the best at each charge that the defect held. A relaxation stops, often at its first step in the second functional, once it is predicted to gain under 4 meV more in the first or 8 meV in the second, and that gain is counted. One that runs out of steps may have up to 50 meV left. The size correction (after Kumagai and Oba) uses a static permittivity of 25 to 45 by axis.", "Only the nearest neighbours are listed, so longer bonds may be left out. In such a compound of Bi, HSE06's gap may be too wide as well as too narrow, and the levels' depths err with it. The edges' error also passes into the formation energies of charged states, and of those with a shallow or localised carrier.", "The remaining notes are on the crystal's structure and ground state.", "With spin–orbit coupling a gap in r²SCAN is usually too narrow, so it needn't be nearer the real one than the gap without."], "caution": "Some of these results are doubtful; see the notes after them.", "structure": {"cell": {"a": 6.122, "b": 8.282, "c": 5.683}, "sites": [["Lu", "4a", 0, 0, 0], ["Bi", "4c", 0.0333, 0.25, 0.4878], ["O", "4c", 0.4538, 0.25, 0.639], ["O", "8d", 0.1828, 0.5635, 0.669]], "relaxed_in": "r²SCAN", "starting_structure": "a calculated one from the Open Quantum Materials Database"}, "values": {"host_band_gap_eV": 3.96, "stable_charges": [1, -1], "transition_levels": [{"charges": "+1/-1", "above_valence_band_eV": 2.03, "below_conduction_band_eV": 1.93}], "formation_energy_with_fermi_level_at_valence_band_top_eV": {"+1": -0.44, "0": 1.89, "-1": 3.62}, "formation_energy_with_fermi_level_in_mid_gap_eV": 1.54, "growth_for_these_energies": {"favours_the_defect": "most", "chemical_potentials_from_elements_at_0_K_eV": {"Sn": -1.5, "Bi": 0.0}, "in_equilibrium_with": ["the phases into which the crystal would decompose, in its place", "elemental Bi", "solid Bi₂O₃ from the Materials Project", "solid Bi₂Sn₂O₇ from OQMD"]}, "capture_of_a_carrier": {"charge_before": 0, "captures": "electron", "zero_phonon_line_eV": 2.24, "relaxation_energy_eV": 1.05, "mean_phonon_energy_meV": 52, "huang_rhys_factor": null, "classical_barrier_to_nonradiative_capture_eV": 0.33, "emission_peak_if_radiative_eV": 1.18, "emission_width_at_300_K_eV": 0.63}}, "ground_state": {"method": "r²SCAN", "program": "our DFT code", "energy_above_hull_meV_per_atom": 36, "magnetic_order": "none"}, "notes_on_the_results": {"notes": ["Aligned by the mean electrostatic potential, HSE06's valence-band top lies 0.46 eV below r²SCAN's, and its conduction-band bottom 0.17 eV above r²SCAN's, whose gap is 3.33 eV with the supercell's settings. These values leave out spin–orbit coupling, which narrows the ground state's gap by 0.46 eV. Unless it is said below, a deep level stays put while those edges move, so its depth changes by that edge's shift.", "The formation energies and levels are from single points in our DFT code with r²SCAN, at the same k-point, on the structures that VASP relaxed: the perfect cell's and the defect's at charges of +1, 0 and −1. The elements' energies are our DFT code's too, as the chemical potentials are. The structures, the spins, the orbitals that decide which states count and the relaxation that follows a capture are VASP's. So are r²SCAN's own gap and band edges above, and the energy by which the perfect crystal traps a carrier, which therefore compares only roughly with the energies here.", "The level (+1/−1) takes more than one electron at once (negative U), and there the charge 0 lies 0.30 eV higher.", "At a charge of −1, it has 3 O at 2.17 Å, where Bi had 3 O at 2.18 to 2.22 Å. At a charge of +1, it has 6 O at 2.04 to 2.26 Å, where Bi had 3 O at 2.18 to 2.22 Å, and lies 0.4 Å off the site.", "These energies put the crystal 36 meV per atom above its competing phases of other formulas, so it is taken as level with them, which narrows the chemical potentials' range or fixes them.", "At a charge of 0 the defect can capture an electron from the conduction-band bottom, which frees 2.24 eV. The atoms then move, by 6.4 amu^½ Å in mass-weighted distance, and give 1.05 eV to phonons, so the emission peaks at 1.18 eV. Of that relaxation, 0.28 eV is the correction for the cell's size, mostly for the ions' polarisation beyond it. The motion and its forces are only those within the cell. By the forces that set off that motion, the phonons' mean energy is 52 meV, and so the Huang–Rhys factor is 20. That makes the band 0.55 eV wide at half its height in the cold, and 0.63 eV at 300 K. The two states' parabolas cross 0.33 eV up, which is the classical barrier to capture without light. Any error in HSE06's gap passes into these energies. This capture is at the level (0/−1), 1.72 eV above the valence-band top and 2.24 eV below the conduction-band bottom. That isn't among the levels above, since the state at a charge of 0 misses being stable by 0.30 eV where it comes nearest. In that state, with one unpaired electron and 40% of the atoms' spin on one Sn, it has 3 O at 2.03 to 2.12 Å, where Bi had 3 O at 2.18 to 2.22 Å. Stiff modes rule the phonons' mean energy, and far softer ones the atoms' motion, so that Huang–Rhys factor can't be trusted. The electron is taken from its band's edge, though by this method it first traps itself in this crystal, by 0.79 eV, which would lower the zero-phonon line by as much. In our tests in GaN, this method's emission peaks were 0.15 to 0.9 eV too low.", "O₂ is taken as no richer than at 1000 K and 1 bar, and all else is at 0 K. With the Fermi level less than 0.44 eV above the valence-band top, or less than 0.34 eV below the conduction-band bottom, its energy is below zero, so it would form until it had pushed the Fermi level back.", "Another form of this crystal is 5 meV per atom lower, so this one may be unstable to a distortion that this supercell can't hold.", "The remaining notes are on the crystal's structure and ground state.", "Without spin–orbit coupling, a wide gap in r²SCAN of an oxide of Bi is typically within about 10% of the measured edge of absorption."]}, "run_times": {"this_property": ["Our DFT code, r²SCAN single point (20 atoms, 36 k-points): 10 s on 4 vCPUs (AMD EPYC).", "Our DFT code, HSE06 single point with band energies (20 atoms, 24 k-points, bands at 3 k-points): 95 s on 16 vCPUs (AMD EPYC).", "Our DFT code, r²SCAN single point with band energies (20 atoms, 64 k-points, bands at 4 k-points): 17 s on 4 vCPUs (AMD EPYC).", "Our DFT code, r²SCAN DFPT Γ-point phonons, permittivity and Born charges with their ground state (20 atoms, 36 k-points, further k-points of its own for the field's response): 74 s on 16 vCPUs (AMD EPYC).", "pydefect, finite-size charge corrections, 10 runs: 2 to 3 s each on 4 vCPUs (AMD EPYC), summing to 25 s.", "Our DFT code, r²SCAN single point, 4 runs (80 atoms, 1 k-point): from 25 s (charged cell) to 2.6 min (spin-polarised) on 4 vCPUs (Intel Xeon), summing to 4.0 min.", "Its runs, timed or not, include those on the perfect crystal, and any on an element, but not those behind its hull of competing phases."]}}